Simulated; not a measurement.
{"film": "amorphous In–Ga oxide (In:Ga = 3:1)", "defect": "one H in an oxygen vacancy", "method": "Plane-wave PAW DFT in VASP 6.6.1, with the potentials In_d, Ga_d_GW, Zn, O and H, at 450 eV, in a periodic amorphous cell of about 72 metal atoms, made self-consistent at the one k-point (¼, ¼, ¼). Each run begins with a rough one in PBEsol, which in a charged cell gives a BRMIX warning, as it starts from neutral atoms. Every run is a single point at a structure that r²SCAN relaxed in our DFT code, in a cell that a learned potential had quenched. A defect's structure is a minimum from a search about one site. It needn't be the lowest there, nor its charge the stable one. The cell has one defect for about 100 O, and a uniform background cancels any charge. Its O are matched to the perfect film's by the least movement, which also names any vacant site, and a distance from the defect is from the nearest of that site and its H. r²SCAN and LAK are meta-GGAs, and HSE06 is a screened hybrid. A shift is a core electron's binding energy, as XPS sees it, less its element's mean in the perfect cell. An initial-state shift has no hole, and is that of the depth of r²SCAN's 1s level, for the metals too. A shift with the hole comes from the cost in total energy of taking an electron from one atom's O 1s, In 3d, Ga 2p or Zn 2p shell and out of the cell, while the valence electrons relax, without spin, and the atoms and the other core electrons are held. That cost less the 1s level's depth is set against its mean over eight O, or two atoms of that metal, drawn at random from the perfect cell, and the difference is added to the initial-state shift. A defect's cell is aligned with the perfect one on the levels of the half of the atoms that lie furthest from the defect. The atoms described are any hydroxyl's O, the nearest metal to any H on metal and, where electrons are trapped, the nearby metal or pair of metals whose spheres gain most s electrons in r²SCAN. Beside an H, those must also match the metals that hold the electrons in our DFT code. If that leaves no O or no metal, the most changed one is added, which is that within 4 Å whose 1s level the defect moves most, up or down. In, Ga and Zn count as bonded to O within 2.65, 2.35 and 2.5 Å, and to H within 2.45, 2.2 and 2.25, and H to O within 1.3.", "film's_making": "The film is modelled by 8 cubic, periodic and stoichiometric cells of 180 atoms, with no surface and no hydrogen of their own. A learned potential cooled each from a melt, at 10 K/ps from 1,900 to 700 K, at no pressure. r²SCAN relaxed the cells to zero pressure, though a cube keeps a shear stress of about 1 GPa, and aged them: it put a vacancy (neutral, and +2) or a proton at each O, or a hydride beside each metal atom, relaxed, undid that and relaxed again, and kept any form that was over 0.04 eV lower with no O–O or metal–metal bond. A wider search can still find lower ones. A sputtered or ALD film isn't made so, and its structure may differ.", "known_errors": "An initial-state shift can have the wrong sign beside a defect: in our first 450 or so defects, r²SCAN's hole added 0.4 to 1.0 eV at a hydroxyl, and took 0.3 to 1.0 eV from a metal with trapped electrons, 0.2 ± 0.1 from a hydride's metal and 0.1 ± 0.2 from an O beside a vacancy. Beside a charged defect that was alone, with no free carriers, the shifts would be roughly 0.2 eV higher for each positive charge and lower for each negative one, which can be 100% of them, and that isn't added. The few drawn atoms leave the zero of the shifts with a hole unsure by about 0.04 eV, or 8% of a shift of 0.5 eV. In five defects' cells, a cutoff of 600 eV or four k-points moved r²SCAN's shifts by at most 0.01 eV, or 2% of their mean size. Between gases, such shifts were within about 5% of those of PySCF with all electrons, though each metal had only two or three gases. No larger cell was tried, and no second code has repeated a film.", "lab_check": "Against hydroxyls' measured O 1s shifts in eight crystalline hydroxides and oxyhydroxides, r²SCAN's were 14% (0.16 eV) off on average, mostly too small, which passes our bar of 25%. LAK's and HSE06's were 12% off. In amorphous InGaZnO₄, ZnGa₂O₄ and ZnAl₂O₄, seven separations of O 1s from a metal's line, less the same in that metal's own oxide, were 92% (0.23 eV) off in r²SCAN, which misses that bar, though the sources themselves scatter by 0.1 to 0.3 eV. The shifts of metal–metal bonds in GaSe and InSe had the right sign and were 33% too small, but are too few for a test. No shift at a vacancy or a hydride was checked.", "series": "XPS shifts: single H atoms in oxygen vacancies in amorphous In–Ga oxide (In:Ga = 3:1)", "cell": {"name": "cell 2, site 136", "atoms_with_no_defect": "In54 Ga18 O108", "side_Å": 13.36, "film's_density_g/cm³": 6.51}, "charge": "+1", "hydrogen_is": "H on metal", "metals_about_the_vacant_site_in_the_perfect_film": "In3Ga", "atoms_within_4_Å_of_the_defect_or_described_below,_by_their_numbers_in_this_cell,_xyz_in_Å": "the vacant site: 0.05 -0.13 -0.38; H 179: 0.00 0.00 0.00; In 51: 1.27 0.08 1.50; In 12: -0.32 -2.03 -0.01; In 9: -1.90 0.84 -0.85; O 114: 1.05 -1.64 -1.91; O 77: -2.28 -1.30 -0.81; O 166: -1.80 1.68 1.10; O 140: 1.67 -2.07 0.73; O 117: -0.96 0.56 -2.92; Ga 63: 0.73 -0.34 -3.15; O 129: -0.39 0.06 2.89; O 107: 1.76 1.08 -2.41; O 80: 0.79 2.26 1.74; O 136: -1.56 -2.25 1.71; O 155: -1.15 2.92 -1.12; O 172: 3.21 0.38 0.82; Ga 58: -2.31 0.61 2.58; Ga 67: -0.88 3.31 0.86; O 108: -0.83 -3.59 -1.23; In 40: 0.11 2.55 -2.94; In 46: 3.04 -2.21 -1.15; In 41: 3.46 1.32 -1.03", "atoms": [{"line": "O 1s of atom 140", "is": "the most changed O within 4 Å", "neighbours_(and_how_many_O_each_metal_has)": "In at 2.12 Å (5 O), In at 2.15 Å (6 O), In at 2.31 Å (5 O), In at 2.33 Å (5 O)", "from_the_defect_Å": 2.76, "in_the_perfect_film": "In at 2.06 Å (5 O), In at 2.10 Å (6 O), In at 2.14 Å (6 O)", "moved_from_there_Å": 0.41, "initial-state_shift_in_r²SCAN_eV": 0.2, "of_which_the_change_from_the_perfect_film_eV": 0.59, "shift_with_the_hole_eV": {"r²SCAN": -0.11, "LAK": -0.12, "HSE06": -0.11}}, {"line": "In 3d of atom 51", "is": "the nearest metal to an H on metal", "neighbours": "O at 2.08, 2.16, 2.22, 2.24 and 2.31 Å; H at 1.96 Å; nearest metal In at 3.04 Å", "from_the_defect_Å": 1.96, "in_the_perfect_film": "O at 2.11, 2.13, 2.14, 2.20, 2.27 and 2.27 Å; nearest metal In at 3.11 Å", "moved_from_there_Å": 0.1, "initial-state_shift_in_r²SCAN_eV": 0.35, "of_which_the_change_from_the_perfect_film_eV": 0.73, "shift_with_the_hole_eV": {"r²SCAN": 0.12, "LAK": 0.14, "HSE06": 0.13}}], "other_atoms_within_4_Å": {"columns": "the atom (and its neighbours), its distance from the defect in Å, its initial-state shift in r²SCAN, and the change in that from the perfect film, in eV", "rows": ["In 12 (5 O and 1 H, was 5 O) 1.97 0.19 0.25", "In 9 (5 O and 1 H, was 6 O) 2.23 0.42 0.15", "O 114 (In3Ga) 2.37 0.14 -0.48", "O 77 (In4) 2.64 0.28 0.24", "O 166 (InGa2) 2.69 -0.17 -0.04", "O 117 (In3Ga) 2.82 0.81 -0.03", "Ga 63 (4 O) 2.86 0.28 -0.11", "O 129 (In3Ga) 2.91 0.03 0.27", "O 107 (In3Ga) 2.91 0.09 -0.12", "O 80 (In3Ga, was In3) 2.96 0.37 0.51", "O 136 (In4) 3.23 -0.17 -0.15", "O 155 (In3Ga) 3.33 0.69 0.05", "O 172 (In3) 3.34 -0.16 0.19", "Ga 58 (5 O) 3.52 0.07 0.07", "Ga 67 (5 O, was 4 O) 3.53 0.60 -0.01", "O 108 (In4) 3.67 -0.04 -0.23", "In 40 (6 O) 3.71 -0.01 -0.09", "In 46 (5 O) 3.73 0.04 0.11", "In 41 (5 O) 3.76 -0.23 -0.01"]}, "initial-state_shifts_in_r²SCAN_of_the_cell's_107_O": {"mean_change_from_the_perfect_film_of_the_12_within_4_Å_eV": 0.07, "greatest_eV": {"here": 0.81, "at_the_same_sites_in_the_perfect_film": 0.83}, "number_over_+0.8_eV": {"here": 1, "at_the_same_sites_in_the_perfect_film": 1}}, "rough_addition_to_the_shifts_beside_the_defect_if_it_were_alone,_with_no_background_or_free_carriers,_as_a_point_charge_in_the_film's_calculated_static_permittivity_eV": 0.17, "mean_seconds_for_one_hole_on_16_vCPUs,_with_the_last_two_starting_from_r²SCAN's_orbitals": {"the start in PBEsol": 252, "r²SCAN": 386, "LAK": 580, "HSE06": 2285}, "run_times": ["r²SCAN ground state, with core levels and field gradients, in VASP, 2 runs (180 atoms): 739 to 957 s each on 16 vCPUs (AMD EPYC).", "single points with a core hole in r²SCAN, then LAK, then HSE06, in VASP, 2 runs (180 atoms): 3,132 to 3,874 s each on 16 vCPUs (AMD EPYC, Intel Xeon).", "LAK ground state, with core levels and field gradients, in VASP (180 atoms): 771 s on 16 vCPUs (Intel Xeon).", "HSE06 ground state, with core levels and field gradients, in VASP (180 atoms): 3,266 s on 16 vCPUs (AMD EPYC)."]}